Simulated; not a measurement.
{"step": "Si–Si + a free H atom → Si• + H–Si, or a bridge of H", "site": "a vacancy of O", "place": "0.9 Å into the amorphous SiO₂ from interface 1, amorphous Al₂O₃ under amorphous SiO₂", "stack": "amorphous Al₂O₃ on amorphous SiO₂", "series": ["the reactions of one O vacancy (at O124, a vacancy of O) in a stack of amorphous Al₂O₃ on amorphous SiO₂, by the reagent", "the step Si–Si + a free H atom → Si• + H–Si, or a bridge of H, at the O vacancy of amorphous SiO₂ in a stack of amorphous Al₂O₃ on amorphous SiO₂, by its depth at interface 1, amorphous Al₂O₃ under amorphous SiO₂"], "model": "The clean cell has 235 atoms and is 11.0 × 11.0 Å in the plane. It repeats 11 Å of amorphous Al₂O₃ and 13 Å of amorphous SiO₂, with no vacuum. The periodic stack has 11 Å of amorphous Al₂O₃ and 13 Å of amorphous SiO₂, with two abrupt interfaces and no hydrogen. Both glasses were melted and quenched together, with walls to keep their cations from mixing, on the learned potential NEP89, and then annealed on the learned potential PET-MAD, while a restraint kept the layers from polarising along the normal. This one was chosen from 8 that r²SCAN relaxed, by their energies, gaps, built-in fields and odd coordinations. r²SCAN aged it by keeping whichever of 140 local disturbances lowered it, and relaxed its atoms and its period at a fixed area. It is one model of many possible local structures.", "method": "Plane-wave PAW DFT in our DFT code, with waves that fade out about a cutoff of 510 eV and end at 561, the one k-point (¼, ¼, ¼) and 0.01 eV of Gaussian smearing. A model of springs sketched routes for this step, with its possible partners and the sides from which they meet. A learned potential followed those, and proposed 3 routes. The meta-GGA r²SCAN took a single point at each one's top, and relaxed the ends of each, with all atoms free in a fixed lattice. It ran a climbing-image nudged elastic band of five inner images on 1 of them. The screened hybrid HSE06 then relaxed that route's ends and band again. The values in the double range-separated hybrid HISS and the long-range corrected hybrid LC-ωPBE are single points on HSE06's structures. The values in r²SCAN+rVV10 and the GGA RPBE are single points on r²SCAN's structures. The periodic images of each stage's fitted dipole are removed by this study's own model of layered dielectrics. Every functional's start, top and end were solved with a search for lower electronic states. This is one step at one site of one model, and another mechanism can be lower. The energies have no vibrations, tunnelling or temperature.", "known_errors": "Against 10 measured activation energies of H₂'s reaction with dangling bonds and of the H's loss, with zero-point terms, HSE06 was 0.35 eV off on average (16% of their size). That missed our marks, but beat predicting no change between like cases. The others' mean misses were: HISS 0.36 eV (17%), r²SCAN 0.39 eV (18%). At the Si and Ge of a channel, its barriers counted from H₂ in the gas were on average 0.33 eV too low (21%), and its energies to free an H atom 0.48 eV too high (18%). Some of the measured barriers count from H₂ dissolved in the oxide, which could move that first error by 0.1 eV (6%) either way. Those are all in Si, SiGe, SiC or SiO₂, and no other material's, passivant's or step's energy was checked. In 162 cases drawn at random, a wider search from another seed found a top over 0.1 eV lower in r²SCAN for 11, by up to 1.05 eV (65% of its barrier). In 124 cases, VASP's r²SCAN barrier on the same structures differed by 0.01 eV on average (0.9%). A site alone was relaxed once from the clean stack's structure, with no search for lower forms. ", "notes": ["In r²SCAN the start lies under 0.03 eV below the top, and so is hardly a minimum.", "In r²SCAN another route's start, with the reactants placed otherwise, lies 0.10 eV under this one's, so the barrier from there is that much higher."], "conventions": "The reaction energy is the end's less the start's. Each is this route's own local minimum, with the reactants or the products side by side, and their lowest form can lie well under it. Atoms keep their numbers in the clean stack, but for added ones and the site's own H, which follow those, and z runs across the layers. Each near atom is given in one periodic image, so a bond may cross the cell's edge. An IAO charge is an atom's charge in our DFT code's intrinsic atomic orbitals.", "bonds_in_HSE06": {"broken": ["Si156–Si162"], "formed": ["Si162–H236"]}, "barrier_eV": {"HSE06": 0.1, "HISS": 0.11, "LC-ωPBE": 0.11, "r²SCAN": 0.0, "r²SCAN+rVV10": 0.0, "RPBE": 0.06}, "reverse_barrier_eV": {"HSE06": 0.36, "HISS": 0.33, "LC-ωPBE": 0.34, "r²SCAN": 0.39, "r²SCAN+rVV10": 0.38, "RPBE": 0.43}, "reaction_energy_eV": {"HSE06": -0.26, "HISS": -0.22, "LC-ωPBE": -0.22, "r²SCAN": -0.39, "r²SCAN+rVV10": -0.38, "RPBE": -0.37}, "eV over the neutral site alone and a free H atom": {"start": {"HSE06": 0.0, "HISS": 0.0, "LC-ωPBE": 0.02, "r²SCAN": -0.07, "r²SCAN+rVV10": -0.14, "RPBE": 0.15}, "top": {"HSE06": 0.1, "HISS": 0.11, "LC-ωPBE": 0.13, "r²SCAN": -0.06, "r²SCAN+rVV10": -0.14, "RPBE": 0.2}, "end": {"HSE06": -0.26, "HISS": -0.22, "LC-ωPBE": -0.21, "r²SCAN": -0.46, "r²SCAN+rVV10": -0.52, "RPBE": -0.22}}, "agreement_of_the_functionals": {"spread_of_the_barrier": "0.11 eV, or 110% of HSE06's barrier", "all_give_the_reaction_energy_one_sign": true}, "paths": {"HSE06": {"distance_along_it_angstrom": [0.0, 1.19, 2.91, 4.28, 5.28, 6.2, 7.28], "uncorrected_energy_eV": [0.0, 0.02, 0.05, 0.1, -0.14, -0.09, -0.26], "lengths_angstrom": {"Si156–Si162": [2.31, 2.32, 2.31, 2.32, 2.45, 2.41, 2.73], "Si162–H236": [6.67, 5.55, 3.89, 2.69, 2.28, 1.64, 1.49]}}, "r²SCAN": {"distance_along_it_angstrom": [0.0, 0.62, 1.52, 2.37, 2.9, 3.66, 4.52], "uncorrected_energy_eV": [0.0, 0.0, -0.05, -0.27, -0.21, -0.3, -0.39], "lengths_angstrom": {"Si156–Si162": [2.32, 2.32, 2.34, 2.45, 2.38, 2.5, 2.75], "Si162–H236": [3.87, 3.27, 2.51, 2.29, 2.1, 1.56, 1.49]}}}, "hydrogen's_vibrations_in_r²SCAN": {"moving_atoms_with_all_others_held": ["H236"], "harmonic_modes_per_cm": {"start": [92, 165, 313], "top": ["49i", 221, 357], "end": [605, 929, 2105]}, "zero_point_energy_to_add_eV": {"barrier": {"H": 0.0, "D": 0.0}, "reverse_barrier": {"H": -0.19, "D": -0.134}, "reaction_energy": {"H": 0.19, "D": 0.135}}}, "rates": {"about": "Estimates as (kT/h) exp(−barrier/kT), with any zero-point term above, and with no entropy or tunnelling. They are for atoms that already lie as at that end, so the supply of a reactant isn't in them. A barrier under 0.15 eV has none, nor has a path with no top between its ends, or an end that is held or that lies over a dip. The isotope ratio is from the harmonic partition functions of the modes above. An error of 0.1 eV is a factor of 18 at 125 °C, and of 6 at 400 °C.", "reverse at 125 °C": {"log10_per_second": {"HSE06": 10.8, "LC-ωPBE": 11.0, "r²SCAN": 10.4, "r²SCAN+rVV10": 10.5, "RPBE": 9.9}, "spread_in_decades": 1.1, "rate_over_that_with_D_for_every_moving_H": 3.9}, "reverse at 400 °C": {"log10_per_second": {"HSE06": 11.9, "LC-ωPBE": 12.0, "r²SCAN": 11.6, "r²SCAN+rVV10": 11.7, "RPBE": 11.4}, "spread_in_decades": 0.6, "rate_over_that_with_D_for_every_moving_H": 2.2}}, "electrons_in_HSE06": {"gap of amorphous Al₂O₃, eV": 5.44, "start": {"iao_charges": {"H236": 0.01, "Si156": 1.37, "Si162": 1.41}, "hirshfeld_spins": {"H236": 0.9}, "localised orbitals over the valence edge of amorphous Al₂O₃": [{"eV": 0.59, "spin": "down", "filling": 1.0, "largest_shares": {"Si156": 0.24, "Si162": 0.22, "O54": 0.1, "O57": 0.09}}, {"eV": 0.59, "spin": "up", "filling": 1.0, "largest_shares": {"Si156": 0.24, "Si162": 0.22, "O54": 0.1, "O57": 0.09}}]}, "top": {"iao_charges": {"H236": 0.01, "Si156": 1.33, "Si162": 1.41}, "hirshfeld_spins": {"H236": 0.69}, "localised orbitals over the valence edge of amorphous Al₂O₃": [{"eV": 0.5, "spin": "down", "filling": 1.0, "largest_shares": {"Si156": 0.21, "Si162": 0.19, "O54": 0.09, "O80": 0.08}}, {"eV": 1.21, "spin": "up", "filling": 1.0, "largest_shares": {"H236": 0.33, "Si162": 0.17, "Si156": 0.17, "O54": 0.08}}, {"eV": 5.59, "spin": "down", "filling": 0.0, "largest_shares": {"H236": 0.64}}]}, "end": {"iao_charges": {"H236": -0.13, "Si156": 1.4, "Si162": 1.48}, "hirshfeld_spins": {"Si156": 0.44, "Si162": 0.14, "H236": 0.1, "O54": 0.08}, "localised orbitals over the valence edge of amorphous Al₂O₃": [{"eV": 3.15, "spin": "up", "filling": 1.0, "largest_shares": {"Si156": 0.39, "H236": 0.2, "O54": 0.09, "Si162": 0.07}}, {"eV": 5.85, "spin": "down", "filling": 0.0, "largest_shares": {"Si156": 0.14, "H236": 0.07, "O54": 0.03, "Si162": 0.03}}]}}, "ends_in_HSE06": {"start": [{"atom": "H236", "bonds_angstrom": {}}, {"atom": "Si156", "bonds_angstrom": {"O55": 1.619, "O54": 1.633, "O166": 1.634, "Si162": 2.315}, "bond_angles_degrees": [99.6, 102.3, 102.7, 105.9, 110.2, 133.6]}, {"atom": "Si162", "bonds_angstrom": {"O57": 1.614, "O80": 1.628, "O224": 1.669, "Si156": 2.315}, "bond_angles_degrees": [93.1, 103.6, 104.9, 105.0, 117.0, 128.0]}], "end": [{"atom": "H236", "bonds_angstrom": {"Si162": 1.486}}, {"atom": "Si156", "bonds_angstrom": {"O55": 1.616, "O54": 1.621, "O166": 1.632}, "bond_angles_degrees": [102.1, 109.7, 111.7]}, {"atom": "Si162", "bonds_angstrom": {"H236": 1.486, "O57": 1.615, "O80": 1.638, "O224": 1.684}, "bond_angles_degrees": [96.4, 101.5, 102.5, 114.2, 120.0, 122.8]}]}, "near_atoms_in_HSE06_angstrom": {"start": {"H236": [-3.07, -1.82, 2.23], "Si156": [0.94, -0.92, -1.96], "O166": [-0.63, -1.37, -1.92], "O61": [1.49, 0.1, 2.1], "O55": [1.61, -1.9, -0.86], "Si162": [0.8, 1.38, -2.17], "O80": [0.33, 2.46, -1.04], "O222": [-1.35, 2.35, 0.95], "Si131": [-1.17, 2.92, -0.54], "O203": [-2.96, -1.51, -0.98], "Si164": [-1.8, -2.41, -1.68], "O224": [-0.52, 1.3, -3.19], "Si147": [2.69, 1.17, 1.85], "O66": [3.34, 1.0, 0.4], "O171": [-2.26, 2.34, -1.56], "O235": [-0.09, -1.34, 3.61], "O54": [1.47, -1.29, -3.45], "O121": [3.62, -0.31, -1.83], "O57": [2.04, 1.79, -3.11], "Si136": [2.51, -3.21, -1.0], "Al4": [-2.42, 1.56, -3.12], "Si150": [4.37, 0.62, -0.78], "Al13": [-0.52, 1.61, -4.91], "Al2": [0.7, -1.35, -5.0], "Al11": [3.41, 1.47, -4.07], "O128": [1.25, 4.55, -3.4], "O88": [-1.76, -3.07, 4.9], "O232": [-4.89, 0.31, 3.97]}, "top, those over 0.1 Å from the start": {"H236": [0.0, 0.0, 0.0], "O166": [-0.63, -1.42, -2.03]}, "end, those over 0.1 Å from the start": {"H236": [1.11, 0.9, -0.78], "Si156": [0.95, -1.06, -2.09], "O166": [-0.66, -1.37, -2.07], "O55": [1.5, -2.05, -0.94], "Si162": [0.79, 1.67, -2.02], "O80": [0.21, 3.0, -1.26], "O222": [-1.23, 2.36, 0.93], "Si131": [-1.25, 3.08, -0.52], "O224": [-0.49, 1.28, -3.04], "O171": [-2.33, 2.39, -1.49], "O54": [1.56, -1.43, -3.55], "Al13": [-0.47, 1.61, -4.77]}}, "other_routes_in_r²SCAN": ["Its start had the H atom bonded to the stack, and not free."], "run_times": ["r²SCAN relaxation in our DFT code (235 atoms): 40 s on 16 vCPUs (AMD EPYC).", "r²SCAN single point with a search for lower states in our DFT code, 5 runs (234 to 235 atoms): 67 to 276 s each on 16 vCPUs (AMD EPYC, Intel Xeon, Intel Xeon 6975P-C).", "sketches of the reaction's routes from a model of springs: 3 s on 2 vCPUs (AMD EPYC).", "searches for saddles and their ends with a learned potential, and not DFT (235 atoms): 25 s on one shared H100.", "r²SCAN single point in our DFT code, 3 runs (235 atoms): 42 to 105 s each on 16 vCPUs (AMD EPYC, Intel Xeon).", "r²SCAN relaxation of a reaction's end in our DFT code, 7 runs (234 to 235 atoms): 56 to 388 s each on 16 vCPUs (AMD EPYC, Intel Xeon).", "r²SCAN elastic band in our DFT code (235 atoms): 1,560 s on 16 vCPUs (Intel Xeon 6975P-C).", "HSE06 relaxation in our DFT code (235 atoms): 16 s on one H200.", "HSE06 single point with a search for lower states in our DFT code (235 atoms): 25 s on one H200.", "HSE06 relaxation of a reaction's end in our DFT code, 2 runs (235 atoms): 876 to 2,535 s each on 16 vCPUs (Intel Xeon 6975P-C, Intel Xeon Platinum 8259CL).", "HSE06 elastic band in our DFT code (235 atoms): 3,700 s on 32 vCPUs (AMD EPYC).", "HSE06 single point with a search for lower states in our DFT code, 3 runs (235 atoms): 710 to 3,200 s each on 16 vCPUs (AMD EPYC, Intel Xeon).", "HSE06 relaxation of a reaction's end in our DFT code (234 atoms): 12 s on one H100.", "HSE06 single point with a search for lower states in our DFT code (234 atoms): 24 s on one H100.", "HISS single point with a search for lower states in our DFT code, 3 runs (235 atoms): 962 to 1,265 s each on 16 vCPUs (AMD EPYC, Intel Xeon).", "HISS single point with a search for lower states in our DFT code (235 atoms): 36 s on one H200.", "HISS single point with a search for lower states in our DFT code (234 atoms): 38 s on one H100.", "RPBE single point with a search for lower states in our DFT code, 5 runs (234 to 235 atoms): 46 to 189 s each on 16 vCPUs (AMD EPYC, AMD EPYC 9755, Intel Xeon).", "r²SCAN+rVV10 single point with a search for lower states in our DFT code, 5 runs (234 to 235 atoms): 76 to 249 s each on 16 vCPUs (AMD EPYC, AMD EPYC 9755, Intel Xeon).", "LC-ωPBE single point with a search for lower states in our DFT code, 5 runs (234 to 235 atoms): 2,192 to 5,161 s each on 16 vCPUs (AMD EPYC, Intel Xeon, Intel Xeon 6975P-C).", "r²SCAN displacements of hydrogen in our DFT code, 3 runs (235 atoms): 284 to 614 s each on 16 vCPUs (Intel Xeon)."]}